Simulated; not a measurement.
{"formula": "InAlSb2", "space_group": "P-4m2", "property": "Raman spectrum", "method": {"name": "harmonic modes at Γ, from force constants by displacements in r²SCAN+rVV10, and Born charges and Raman tensors by perturbation theory in r²SCAN, with Placzek's formula for a powder's areas at 532 nm and 300 K, off resonance", "program": "The DFT code, with our own scripts for the modes, their symmetries and their areas", "known_error": "In our tests on 40 insulators, half of 110 measured Raman lines were met within 1.4%, and nine in ten within 7%; the line of largest area was the one that is measured strongest in 8 of 10 crystals (whose spectra we took from memory), and no efficiency was set against a measured one."}, "notes": ["Strongest means of largest area. Widths aren't calculated, and a narrow line may stand taller.", "Only a few kinds of bond are examined in naming a mode's motion, so it may also stretch others.", "The values leave out spin–orbit coupling.", "The remaining notes are on the crystal's structure and ground state.", "Without spin–orbit coupling, a narrow gap in r²SCAN+rVV10 of a compound of Sb, Te, Hg or Tl can be too wide as well as too narrow.", "With spin–orbit coupling a gap in r²SCAN+rVV10 is usually too narrow, so it needn't be nearer the real one than the gap without."], "caution": "Some of these results are doubtful; see the notes after them.", "values": {"lines_allowed_by_symmetry": 6, "strongest_line_cm-1": 52, "strongest_line_percent_of_area": 32, "strongest_line_efficiency_1e-9_per_cm_per_sr": 4000, "total_efficiency_1e-9_per_cm_per_sr": 12000, "lines": [{"frequency_cm-1": 52, "symmetry": "E", "area_percent_of_strongest": 100, "kinetic_energy_and_motion": "Sb 65%, In 24%"}, {"frequency_cm-1": 150, "symmetry": "A1", "area_percent_of_strongest": 48, "kinetic_energy_and_motion": "Sb 100%"}, {"frequency_cm-1": 176, "symmetry": "B2", "area_percent_of_strongest": 33, "kinetic_energy_and_motion": "In 70%, Sb 29%; stretches In–Sb"}, {"frequency_cm-1": 178, "symmetry": "E", "area_percent_of_strongest": 63, "kinetic_energy_and_motion": "Sb 54%, In 46%; stretches In–Sb"}, {"frequency_cm-1": 299, "symmetry": "E", "area_percent_of_strongest": 50, "kinetic_energy_and_motion": "Al 82%, Sb 18%; stretches Al–Sb"}, {"frequency_cm-1": 314, "symmetry": "B2", "area_percent_of_strongest": 17, "kinetic_energy_and_motion": "Al 92%; stretches Al–Sb"}], "optical_modes_by_where_symmetry_allows_them": {"Raman": "A1", "Raman and infrared": "2B2 + 3E"}, "mean_electronic_permittivity": 11.98}, "structure": {"cell": {"a": 4.476, "c": 6.34}, "sites": [["In", "1a", 0, 0, 0], ["Al", "1c", 0.5, 0.5, 0.5], ["Sb", "2g", 0, 0.5, 0.2669]], "relaxed_in": "r²SCAN+rVV10", "starting_structure": "a calculated one from the Materials Project"}, "ground_state": {"method": "r²SCAN+rVV10", "program": "dft", "energy_above_hull_meV_per_atom": 8, "magnetic_order": "none"}, "notes_on_the_results": {"notes": ["With a least direct gap of only 1.02 eV in r²SCAN+rVV10, the Raman strengths are rough, and in our test a gap of 1.2 eV gave ZnO the wrong strongest line. They grow fast as a gap narrows, so any error in the gap shows in them, and a laser of 2.33 eV that is near the real gap, or above it, gives other strengths, by resonance.", "Polar modes are given at their transverse frequencies, with only the Raman area that is scattered within about 15 cm⁻¹ of those. Their longitudinal and oblique waves scatter at other frequencies, up to 322 cm⁻¹, and are left out of the lines, the total and the shares.", "A separate calculation of its harmonic spectrum, by frozen waves, found no imaginary mode at its own wavevectors.", "The remaining notes are on the crystal's structure and ground state.", "The crystal lies 8 meV per atom above another structure of this formula, one from Alexandria in space group I-42d."]}, "run_times": {"this_property": ["r²SCAN+rVV10 finite-difference Γ-point phonons with their ground state (4 atoms, 245 k-points): 20 s on 16 vCPUs (AMD EPYC).", "r²SCAN DFPT permittivity and Born charges with their ground state (4 atoms, 245 k-points, further k-points of its own for the field's response): 38 s on 4 vCPUs (Intel Xeon).", "r²SCAN DFPT Raman tensors and χ⁽²⁾ with their ground state (4 atoms, 100 k-points, 847-point k-mesh for the density and further k-points of its own for the field's response): 2.7 min on 16 vCPUs (AMD EPYC).", "Together these used 52 vCPU-minutes."]}}